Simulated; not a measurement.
{"film": "amorphous In–Ti oxide (In:Ti = 5:1)", "defect": "an oxygen vacancy", "series": "Oxygen vacancies in amorphous In–Ti oxide (In:Ti = 5:1), from site to site", "method": "Plane-wave PAW DFT in our DFT code, at the one k-point (¼, ¼, ¼) and at the film's own fixed lattice. r²SCAN found the structures, with the middle of a smooth cutoff at 330 eV in the searches and then at 540 eV. HSE06, DD-PBE0 and HISS are single points at those structures, at 510 eV. DD-PBE0 has 1/ε∞ = 0.24 of exact exchange, by the film's calculated ε∞, and HISS is a double range-separated hybrid. An even number of electrons was relaxed without spin, and then tested for a lower magnetic state in r²SCAN, but in the hybrids' single points only at saddles with a narrow gap, and where Ti has about a fifth or more of r²SCAN's highest filled level. \"HSE06, relaxed\" is no single point, but has each structure converged again in HSE06. At each charge DFT relaxed starting structures about the site, and for a full shell that stayed there a learned potential proposed more. The lowest form at the site was taken, which needn't be the lowest in the cell. Where hops were searched, it then settled, step by step, into any lower minimum that it reaches with its electrons kept, either over less than 0.2 eV or, if that minimum is no hop away, by a way no higher than its lowest hop. Values are for the settled form unless they say otherwise. No search was made for single electrons on one or two Ti ions, which r²SCAN may not hold. A vacancy lies at that O site of the perfect film which is left over when all O are matched to those by the least movement, so it can move while trapped electrons stay on some of the same metals. An ionised one often settles at another site, and its main level then includes that move. Annealing, which wasn't done, would let an ionised one find lower sites and the glass close up further about it, and so raise its levels. Where no other start held two electrons, some moved metals or an O by 1 to 3 Å to make room for them, and how fast such a form arises is unknown. A formation energy has the Fermi level at the conduction edge, counts O from ½O₂ and H from ½H₂ at rest, and has Kumagai and Oba's correction for a charge's images. A level (q/q′) is the Fermi level at which those charges tie. Levels are counted from the same method's conduction edge in the perfect cell, with its atoms at rest, so a negative one is in the gap and a positive one in the band. That edge is at Γ, from a 2×2×2 mesh. Electrons that spread over more than a quarter of the atoms are the band's, and give no value. Atoms' shares and charges, lengths and harmonic wavenumbers are r²SCAN's. A free energy adds the ideal gas and three modes for each atom that comes or goes, and no other change in the film's vibrations or edges. To see whether the glass itself had relaxed, each full shell's form was undone, with any missing O put back in the best of up to 25 holes. A form one hop away wasn't, and may include such a gain. It's the end of one of the lowest few hops, and others may end lower. A metal counts as bonded to O and to H within 2.65 and 2.45 Å for In and 2.55 and 2.3 Å for Ti. A bond to O is broken or made if it passes that by 0.15 Å on both sides. Coordinates are in Å from the O, the vacant site, the H or the middle of two H.", "film's_making": "The film is modelled by 6 cubic and periodic cells of 155 atoms, with no surface and no hydrogen of their own. They're fully oxidised (In at +3, Ti at +4), so no cation dopes them, and they have no carriers. A learned potential cooled each from a melt, at 30 K/ps from 1,900 to 700 K, at no pressure. Its cations began mixed at random, and cells so small can't show whether they would separate. 1 more of this film's cells was dropped for beginning to crystallise. r²SCAN relaxed the cells to zero pressure, though a cube keeps a shear stress, mostly of 1 to 2 GPa, and aged them: it put a vacancy (neutral, and +2) or a proton at each O, or a hydride beside each metal atom, relaxed, undid that and relaxed again, and kept forms that were over 0.04 eV lower with no O–O or metal–metal bond. A wider search can still find lower ones. A sputtered or ALD film isn't made so, and its structure may differ.", "known_errors": "A random sample of defects was repeated, across some tens of amorphous oxides of In or Sn with various other cations. At the same structures, 34 r²SCAN levels differed in VASP by 0.03 eV, and 70 formation energies by 0.05 (root mean squares; 2 and 4% of the gap). From each method's conduction edge, 136 levels lay on average 0.53 eV higher in r²SCAN than in the RPA with G₀W₀'s edge, and 0.38 higher in HSE06 (20 and 14% of G₀W₀'s gap). DD-PBE0's and HISS's differed from the RPA's by 2 and 4% of it (root mean squares), though their gaps are 19 and 23% wider. None of those was a one-electron level, or that of a hydroxyl's own search. The following tests are of the same methods in amorphous In–Ga–Zn oxides, and not in this film. At 34 sites r²SCAN's search was repeated with twice the effort and another seed. Of their 60 forms, 49 kept their energy within 0.05 eV. Seven came out lower, by up to 0.4 eV (about 30% of r²SCAN's gap), and four higher, by up to 0.75. Forms in five compositions were relaxed again in cells eight times as large, in r²SCAN at the lower cutoff and with no new search. Some bare vacancies then gave their electrons to the band, and fell by 0.4 to 1.5 eV (30% of r²SCAN's gap or more), so the small cell can hold forms that a film wouldn't. They were all three neutral ones whose filled level lay within 0.3 eV of the conduction edge, three of 13 from there to 0.7, and seven of nine at +1 within 0.6, but none of 13 deeper forms. With electrons kept at the defect, 39 levels moved by 0.05 eV (root mean square; 4% of that gap), and 81 formation energies by 0.06, but 20 others, in which more than five atoms move over 0.5 Å, by 0.18 (15%). Where the ionised vacancy barely stays at its site, how far it settles depends on the search. ", "lab_check": "Nothing that this method gives for defects in this film has been checked against measurements. Against six measured amorphous oxides with Sn or Mg, HSE06's gaps were on average 31% too narrow, and HISS's and DD-PBE0's 12 and 15% off (root mean squares). What follows is of the same method in oxides of In, Ga and Zn alone. We found no measured thermodynamic level or formation energy of this defect in an amorphous film, so those and their trends with composition are unchecked. In crystalline ZnO, each method makes the vacancy deep, with no stable +1 charge, as is observed. Its filled level's depth there was 32% (1.0 eV) less than its absorption peak's energy in HSE06, which misses our bar of 0.8 eV, and 9 to 11% less in DD-PBE0 and HISS. With no bar set, 53 neutral vacancies' filled levels in amorphous InGaZnO₄ were compared with the mean optical depths of states in two sorts of transistor, which were put down to vacancies only by comparison with DFT. On average HSE06's were 17 and 31% too shallow, DD-PBE0's 36 and 13% too deep, and HISS's within 15%. HSE06's gap of amorphous InGaZnO₄ is 21% under measured ones, and DD-PBE0's and HISS's are 8 to 9% over.", "cell": {"atoms": "In50 Ti10 O95", "side_Å": 12.64, "film's_density_g/cm³": 6.37}, "site": "cell 1, site 99 (In3), an O that was chosen at random, apart from its cell's others", "that_O_in_the_perfect_film": {"its_metals_(and_how_many_O_each_has)": "In at 2.01 Å (6 O), In at 2.07 Å (6 O), In at 2.07 Å (6 O)", "Bader_charge_e": -1.25, "electron's_potential_energy_over_the_mean_at_O_eV": 0.38, "atoms_within_3.5_Å_xyz": "O 0.00 0.00 0.00; In -1.06 0.05 -1.70; In -0.86 0.48 1.82; In 1.90 0.83 0.10; O 1.02 1.23 -2.08; O 0.94 1.62 1.97; O -1.60 -2.05 -1.10; O 0.09 -1.18 2.74; O 2.74 -0.75 1.14; O -2.66 -0.54 1.50; O 1.21 -2.88 0.19; O -1.62 2.59 0.86; O 0.62 -1.27 -3.00; Ti 0.48 -2.78 1.86; O -3.06 0.94 -1.24"}, "cell's_gap_eV": {"r²SCAN": 1.68, "HSE06": 2.63, "DD-PBE0": 3.25, "HISS": 3.52, "HSE06, relaxed": 2.71}, "calculated_static_permittivity_in_the_correction": 18.1, "charges": [{"charge": "+2", "starting_structures": "28, of which 1 went to another place or bonding", "film's_change": {"furthest_move": "O by 1.33 Å", "move_over_0.5_Å": "5 O, 1 Ti and 1 In", "bonds_broken": "5 In–O and 2 Ti–O", "bonds_made": "4 In–O and 1 Ti–O"}, "atoms_within_3.5_Å_xyz": "O 0.94 0.84 -1.55; In -0.86 0.63 1.93; In -1.26 0.23 -1.88; In 2.24 0.77 0.23; O 1.01 1.53 1.79; O -1.54 -1.78 -1.15; O 0.87 -2.68 0.23; O 0.07 -1.11 2.68; O -2.55 -0.38 1.42; O -1.52 2.54 1.04; O 2.78 -0.94 1.16; O -1.26 2.37 -2.08; Ti 0.43 -2.77 1.91; In 0.31 -2.94 -1.70; O 0.60 -1.23 -3.13", "formation_energy_eV": {"r²SCAN": 2.97, "HSE06": 3.06, "DD-PBE0": 3.64, "HISS": 4.21, "HSE06, relaxed": 3.07}, "of_which_the_images'_correction_in_r²SCAN_eV": 0.22, "a_lower_form_one_hop_away": {"hop": "the vacancy moves", "barrier_in_r²SCAN_eV": 0.33, "formation_energy_eV": {"r²SCAN": 2.6, "HSE06": 2.51, "DD-PBE0": 3.1, "HISS": 3.36, "HSE06, relaxed": 2.55}}}, {"charge": "+1", "starting_structures": "4, of which 2 gave electrons to the conduction band", "trapped_electrons": {"of_the_highest_filled_level": "In with 4 O has 19% (and gains 0.33 e), In with 5 O has 12% (and gains 0.23 e)", "closest_of_those_metals": "In–In at 3.34 Å, against 3.55 in the perfect film"}, "film's_change": {"furthest_move": "O by 0.44 Å"}, "trapped_electrons'_Kohn–Sham_level_eV": {"r²SCAN": -0.39, "HSE06": -0.79, "DD-PBE0": -1.38, "HISS": -1.23, "HSE06, relaxed": -0.8}, "formation_energy_eV": {"r²SCAN": 3.29, "HSE06": 3.27, "DD-PBE0": 3.56, "HISS": 4.1, "HSE06, relaxed": 3.3}, "of_which_the_images'_correction_in_r²SCAN_eV": 0.09}, {"charge": "0", "starting_structures": "28, of which 1 gave electrons to the conduction band", "trapped_electrons": {"of_the_highest_filled_level": "In with 4 O has 22% (and gains 0.66 e), In with 5 O has 14% (and gains 0.40 e)", "closest_of_those_metals": "In–In at 2.93 Å, against 3.55 in the perfect film"}, "film's_change": {"furthest_move": "In by 0.39 Å"}, "atoms_within_3.5_Å_xyz": "In -1.06 -0.02 -1.32; In -0.87 0.45 1.56; In 2.01 0.89 0.09; O 1.06 1.14 -1.86; O 0.93 1.60 1.83; O -1.54 -2.13 -0.98; O 0.04 -1.17 2.63; O 2.67 -0.75 1.09; O 1.18 -2.85 0.19; O -2.70 -0.60 1.48; O -1.64 2.66 0.83; O 0.76 -1.36 -3.00; Ti 0.47 -2.81 1.86; O -3.09 1.00 -1.19", "trapped_electrons'_Kohn–Sham_level_eV": {"r²SCAN": -0.62, "HSE06": -1.11, "DD-PBE0": -1.71, "HISS": -1.57, "HSE06, relaxed": -1.2}, "formation_energy_eV": {"r²SCAN": 3.1, "HSE06": 2.89, "DD-PBE0": 2.89, "HISS": 3.38, "HSE06, relaxed": 2.89}}], "level_(+2/0)_from_the_conduction_edge_eV": {"r²SCAN": 0.06, "HSE06": -0.09, "DD-PBE0": -0.38, "HISS": -0.41, "HSE06, relaxed": -0.09}, "that_level_with_the_lower_forms_one_hop_away_eV": {"r²SCAN": 0.25, "HSE06": 0.19, "DD-PBE0": -0.11, "HISS": 0.01, "HSE06, relaxed": 0.17}, "stable_charge_at_the_conduction_edge,_before_any_hop": {"r²SCAN": "+2", "HSE06": "0", "DD-PBE0": "0", "HISS": "0", "HSE06, relaxed": "0"}, "those_methods_agree_on_it": false, "levels_with_every_charge_at_the_chosen_site_eV": {"(+2/+1)": {"r²SCAN": 0.31, "HSE06": 0.21, "DD-PBE0": -0.08, "HISS": -0.11, "HSE06, relaxed": 0.22}, "(+1/0)": {"r²SCAN": -0.19, "HSE06": -0.38, "DD-PBE0": -0.68, "HISS": -0.72, "HSE06, relaxed": -0.41}}, "correlation_energy_U_there,_the_second_electron's_level_less_the_first's_eV": {"r²SCAN": -0.5, "HSE06": -0.59, "DD-PBE0": -0.6, "HISS": -0.61, "HSE06, relaxed": -0.63}, "notes": ["At charge +2, the film doesn't go back once the defect is undone, but in r²SCAN stays 0.10 eV over where it began.", "At charge +1, in r²SCAN, the highest filled level lies over the conduction edge or within 0.6 eV of it, so in a larger cell the band may take its electrons.", "In HSE06, HISS and relaxed HSE06, the other charge is the stable one after that hop."], "note_on_the_runs": "A run of rough relaxations has up to four, with the time of all and the steps of the longest.", "run_times": ["rough r²SCAN relaxations of a search, in our DFT code, 35 runs (154 to 155 atoms): 56 to 2,190 s each on 4 vCPUs (AMD EPYC, AMD EPYC 9755, Intel Xeon).", "relaxations with a learned potential, and not DFT, 2 runs (154 atoms): 6 s each on one shared H100.", "r²SCAN relaxation and single point, in our DFT code, 5 runs (154 to 155 atoms): 192 to 615 s each on 8 vCPUs (AMD EPYC, AMD EPYC 9755).", "single points in HSE06, DD-PBE0, HISS, with the search for lower states, in our DFT code, 4 runs (154 to 155 atoms): 39 to 201 s each on one H100.", "HSE06 relaxation and single point, in our DFT code, 4 runs (154 to 155 atoms): 21 to 57 s each on one H100.", "the molecule O₂ in each method, in our DFT code (2 atoms): 331 s on 8 vCPUs (AMD EPYC 9755).", "r²SCAN force constants by finite differences, in our DFT code (155 atoms): 573 s on 8 vCPUs (Intel Xeon).", "single points in r²SCAN, HSE06, DD-PBE0, HISS, with the search for lower states, in our DFT code (155 atoms): 115 s on one H100.", "single points in HSE06, with the search for lower states, in our DFT code (155 atoms): 37 s on one H100."]}